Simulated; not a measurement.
{"formula": "LaCrZr2N4", "space_group": "Cmcm", "property": "magnetic moments under pressure", "method": {"name": "r²SCAN, from cells of slightly less and more volume with the shape and atoms relaxed, at 0 K", "program": "dft", "known_error": "In our tests of r²SCAN on three strongly magnetic metals, the net moment's fall with pressure was within 12% of the measured one in two of them, but three times too small in YFe₂, and in 29 crystals whose d ln m/d ln V was 1 or more, another meta-GGA found no magnetic order in half, and typically differed by a factor of two in the rest."}, "notes": ["The remaining notes are on the crystal's structure and ground state.", "r²SCAN can give a metal moments that are too large, or that the real one lacks, and can choose the wrong order.", "r²SCAN puts the magnetic metals Cr, Fe and Co too low in energy beside many of their compounds, so this crystal's energy above the hull may be too high."], "structure": {"cell": {"a": 3.302, "b": 11.336, "c": 11.177}, "sites": [["La", "4c", 0, 0.0969, 0.25], ["Cr", "4c", 0, 0.8327, 0.25], ["Zr", "8f", 0, 0.3697, 0.0448], ["N", "4a", 0, 0, 0], ["N", "4c", 0, 0.4268, 0.25], ["N", "8f", 0, 0.2673, 0.615]], "relaxed_in": "r²SCAN", "starting_structure": "a calculated one from the Alexandria database"}, "values": {"log_moment_slope_with_log_volume": 1.82, "hydrostatic_bulk_modulus_GPa": 195}, "ground_state": {"method": "r²SCAN", "program": "dft", "energy_above_hull_meV_per_atom": 64, "magnetic_order": "antiferromagnetic"}, "notes_on_the_results": {"notes": ["With 2% less and more volume (steps of 0.02 in ln V), and the shape and atoms relaxed, in the same magnetic order, the pressure changes by +4.08 and −3.74 GPa, which is a bulk modulus of 195 GPa. Each 1% of volume changes a by 0.35%, b by 0.27% and c by 0.38%.", "The integral of the spin density's size, which is 0.40 μB per atom, changes by −3.69% when squeezed and by +3.59% when stretched, so d ln m/d ln V is 1.82."]}, "run_times": {"this_property": ["r²SCAN relaxation in a fixed cell, 6 runs (32 atoms, 264 k-points, spin-polarised): from 36 s (2 steps) to 94 s (5 steps) on 16 vCPUs (AMD EPYC), summing to 5.7 min."]}}